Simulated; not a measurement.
{"material": "amorphous La₄₆Hf₄₀Sc₁₄ oxide", "family": "amorphous high-κ oxides", "design": {"base": "La", "second": "Hf", "second_percent": 40, "third": "Sc", "third_percent": 14, "fourth": null, "fourth_percent": 0, "nitrogen": 0}, "nominal_atomic_percent": {"Hf": 14.81, "La": 17.04, "O": 62.96, "Sc": 5.19}, "method": "One cell of this glass, which learned potentials quenched from the melt and DFT then relaxed. One cell's values scatter about the glass's. Springs kept the hot anions from pairing. So fast a quench leaves more disorder than a real glass has, and the composition may really crystallise or unmix. VASP then calculated the cells in r²SCAN+rVV10 at one k-point, without spin. A cell counts as relaxed if no force is over 0.15 eV/Å. A learned potential proposes how the ions follow a strain or a field, and directions in which it slides are pinned. That can leave one cell's modulus a fifth too high. The moduli are Voigt's averages, an upper bound. Neighbours are counted within 1.32 times the cation's usual distance to its three nearest anions, and their means are over the cations. The mean bond length averages each kind of bond's median. The formation energy is from the elements' crystals and molecules, whose runs had their own cutoff and k-meshes, with no correction. The electrons' responses are plain r²SCAN's. The spectrum is of independent electrons on a finer mesh, with the empty bands raised by HSE06's shift. Tauc's line is fitted where α is 30,000 to 200,000 per cm, and no gap is given where it ends well below the cells' lowest transitions. The index is at 633 nm, from ε∞ in a finite field, with that spectrum's dispersion.", "check_against_measurements": {"summary": "Against measurements on dense films and bulk glasses of oxides and oxynitrides, this method's mean error, and its root-mean-square error in a change, were: density 1% low and 5% (45 cases); Young's modulus 18% low and 21% (29 cases); index 1% high and 3% (34 cases); dielectric constant κ 3% low and 37% (76 cases); Tauc gap 13% low and 23% (31 cases, and 1 with no value). Over amorphous materials of all sorts, they were 1% high and 2% for 50 bond lengths, and 1% high and 13% for 53 coordination numbers. No formation energy or thermal conductivity was compared.", "properties": {"density": {"bar": "met", "least_change_taken_as_resolved": "12%"}, "Young's modulus": {"bar": "missed, with an error in a change of 21% (23% among films), against a bar of 11% and 64% for predicting no change", "least_change_taken_as_resolved": "26%"}, "refractive index": {"bar": "missed, with an error in a change of 4.1% among films, against a bar of 3.5% and 19% for predicting no change", "least_change_taken_as_resolved": "7%"}, "dielectric constant κ": {"bar": "missed, with an error in a change of 37% (45% among films), against a bar of 15% and 90% for predicting no change", "least_change_taken_as_resolved": "57%"}, "Tauc gap": {"bar": "missed, with an error in a change of 23%, against a bar of 9% and 39% for predicting no change", "least_change_taken_as_resolved": "26%"}, "mean bond length": {"bar": "missed, with an error in a change of 2.7% among films, against a bar of 2% and 22% for predicting no change", "least_change_taken_as_resolved": "4%"}, "mean coordination number": {"bar": "missed, with an error in a change of 13% (15% among films), against a bar of 10% and 69% for predicting no change", "least_change_taken_as_resolved": "17%"}}}, "known_limit": "In the comparison with measurements, five of nine films with much La or Zr had a calculated κ of 1.6 to 1.8 times the measured one, though two of LaLuO₃ had a third too little. So a rise in κ that comes from adding either may not be real.", "atoms_in_the_cell": {"Hf": 15, "La": 17, "O": 63, "Sc": 5}, "density_g_per_cm3": 7.195, "youngs_modulus_gpa": 100.872, "mean_coordination": 6.432, "mean_bond_length_angstrom": 2.288, "formation_energy_ev_per_atom": -3.755, "static_dielectric_constant": 22.827, "refractive_index": 2.069, "tauc_gap_ev": 5.411, "bulk_modulus_gpa": 108.016, "shear_modulus_gpa": 37.517, "electronic_dielectric_constant": 4.158, "hse06_gap_between_levels_at_gamma_ev": 5.268, "failures": [], "structure_from_the_learned_potential": {"cubic_cell_side_angstrom": 11.344, "positions_angstrom": {"Hf": [[2.93, 4.239, 10.848], [0.331, 0.265, 3.5], [6.072, 1.815, 2.875], [11.025, 5.702, 4.316], [6.222, 2.055, 6.038], [5.27, 10.356, 11.148], [10.716, 7.137, 7.531], [1.572, 5.183, 7.655], [3.433, 1.356, 1.106], [0.699, 8.515, 4.376], [5.607, 9.891, 7.305], [5.926, 3.017, 11.111], [4.699, 6.981, 9.77], [10.917, 10.722, 9.029], [4.563, 4.16, 7.799]], "La": [[8.085, 8.776, 9.396], [7.867, 4.829, 8.699], [11.197, 6.879, 11.024], [8.294, 0.644, 0.454], [7.836, 7.318, 5.419], [2.72, 3.335, 4.479], [9.447, 9.124, 2.186], [10.936, 3.5, 10.146], [9.414, 3.063, 2.887], [8.559, 11.097, 5.278], [2.634, 1.187, 8.754], [5.821, 9.021, 2.872], [2.277, 9.54, 0.965], [7.64, 6.087, 0.687], [3.806, 7.044, 5.285], [10.699, 2.448, 6.472], [3.532, 11.005, 4.67]], "O": [[6.548, 7.354, 10.314], [6.467, 4.77, 10.55], [1.165, 4.888, 0.049], [5.552, 5.828, 8.233], [10.746, 7.45, 3.028], [6.636, 0.388, 7.214], [8.756, 6.712, 7.656], [4.14, 3.275, 0.846], [4.324, 3.058, 9.537], [3.824, 7.898, 2.913], [9.935, 0.281, 7.345], [10.454, 11.239, 1.83], [9.123, 5.164, 3.991], [0.379, 10.27, 10.94], [1.588, 9.928, 3.229], [4.309, 8.313, 8.15], [0.363, 3.944, 3.682], [9.416, 2.993, 8.358], [6.257, 3.227, 4.313], [11.335, 5.105, 6.286], [6.835, 3.523, 1.694], [3.807, 10.866, 7.115], [1.508, 7.292, 7.462], [7.935, 9.188, 3.945], [5.172, 9.127, 5.351], [3.903, 5.954, 0.165], [5.93, 0.572, 4.545], [1.634, 0.814, 1.88], [6.423, 3.369, 7.597], [10.147, 2.271, 0.692], [11.307, 5.705, 8.893], [7.486, 9.118, 6.988], [7.375, 2.038, 10.097], [3.59, 0.156, 10.734], [6.72, 6.796, 2.692], [2.273, 9.05, 5.583], [1.649, 1.137, 4.849], [5.939, 6.043, 5.237], [5.732, 1.153, 0.824], [1.384, 10.574, 8.196], [10.551, 7.586, 5.597], [9.396, 5.157, 10.835], [3.935, 5.094, 3.382], [2.024, 2.287, 11.072], [4.226, 10.651, 1.836], [3.109, 5.343, 9.069], [6.994, 9.912, 0.848], [10.259, 1.455, 4.349], [8.934, 11.037, 9.715], [3.157, 4.941, 6.387], [4.208, 8.69, 11.008], [10.508, 8.637, 8.826], [6.073, 10.163, 9.347], [3.963, 1.782, 3.096], [0.135, 1.201, 9.635], [1.349, 3.202, 8.031], [4.221, 2.518, 6.43], [1.545, 7.463, 1.113], [8.28, 2.022, 6.1], [9.169, 7.913, 0.213], [1.606, 6.646, 4.179], [7.939, 1.096, 2.773], [10.638, 10.077, 4.378]], "Sc": [[2.982, 6.411, 2.025], [5.941, 5.092, 3.521], [0.3, 0.857, 0.35], [8.246, 1.265, 8.323], [2.516, 9.133, 7.54]]}}, "structure_relaxed_by_dft": {"cubic_cell_side_angstrom": 11.312, "positions_angstrom": {"Hf": [[2.927, 4.237, 10.834], [0.322, 0.27, 3.492], [6.037, 1.779, 2.868], [10.993, 5.693, 4.294], [6.201, 2.043, 6.022], [5.254, 10.333, 11.104], [10.691, 7.097, 7.503], [1.577, 5.172, 7.643], [3.409, 1.367, 1.095], [0.71, 8.488, 4.336], [5.599, 9.851, 7.28], [5.912, 3.02, 11.087], [4.69, 6.937, 9.755], [10.891, 10.687, 8.999], [4.557, 4.136, 7.775]], "La": [[8.07, 8.762, 9.364], [7.837, 4.825, 8.687], [11.159, 6.888, 10.998], [8.258, 0.655, 0.452], [7.804, 7.287, 5.39], [2.696, 3.328, 4.473], [9.421, 9.106, 2.16], [10.911, 3.492, 10.141], [9.343, 3.054, 2.896], [8.524, 11.056, 5.269], [2.629, 1.189, 8.703], [5.805, 9.022, 2.876], [2.289, 9.52, 0.962], [7.605, 6.087, 0.695], [3.809, 7.013, 5.281], [10.669, 2.464, 6.435], [3.501, 10.978, 4.65]], "O": [[6.541, 7.336, 10.27], [6.388, 4.795, 10.52], [1.162, 4.888, 0.07], [5.535, 5.81, 8.191], [10.714, 7.408, 2.988], [6.645, 0.38, 7.176], [8.736, 6.684, 7.614], [4.132, 3.278, 0.866], [4.322, 3.044, 9.526], [3.801, 7.892, 2.905], [9.908, 0.288, 7.33], [10.428, 11.199, 1.826], [9.08, 5.158, 3.993], [0.378, 10.215, 10.911], [1.591, 9.911, 3.212], [4.315, 8.284, 8.116], [0.34, 3.909, 3.702], [9.394, 3.006, 8.316], [6.254, 3.193, 4.293], [0.001, 5.095, 6.274], [6.833, 3.505, 1.683], [3.806, 10.834, 7.081], [1.525, 7.269, 7.452], [7.927, 9.164, 3.926], [5.181, 9.077, 5.333], [3.891, 5.948, 0.183], [5.897, 0.538, 4.524], [1.621, 0.823, 1.886], [6.412, 3.343, 7.576], [10.112, 2.256, 0.714], [11.281, 5.685, 8.881], [7.482, 9.094, 6.968], [7.369, 2.071, 10.064], [3.559, 0.154, 10.701], [6.701, 6.778, 2.71], [2.256, 9.014, 5.56], [1.63, 1.142, 4.856], [5.932, 5.976, 5.238], [5.71, 1.146, 0.807], [1.382, 10.553, 8.154], [10.549, 7.546, 5.561], [9.355, 5.141, 10.823], [3.926, 5.078, 3.382], [2.009, 2.3, 11.054], [4.226, 10.643, 1.837], [3.109, 5.323, 9.052], [6.969, 9.877, 0.835], [10.218, 1.448, 4.331], [8.919, 11.017, 9.702], [3.153, 4.925, 6.368], [4.19, 8.668, 10.952], [10.49, 8.608, 8.789], [6.059, 10.163, 9.31], [3.939, 1.783, 3.089], [0.142, 1.195, 9.617], [1.368, 3.19, 8.007], [4.196, 2.488, 6.425], [1.53, 7.458, 1.108], [8.254, 2.044, 6.052], [9.129, 7.895, 0.2], [1.612, 6.603, 4.121], [7.904, 1.061, 2.774], [10.625, 10.041, 4.378]], "Sc": [[2.938, 6.395, 2.056], [5.931, 5.059, 3.513], [0.298, 0.844, 0.35], [8.228, 1.273, 8.303], [2.519, 9.111, 7.519]]}}, "run_times": ["melt and quench on the learned potential PET-MAD-S 1.6 (with VASP's single points, to correct its pressure), 6 runs (97 to 100 atoms): 4,111 to 6,895 s each on 4 vCPUs (Intel Xeon).", "r²SCAN+rVV10 relaxation in VASP, 6 runs (97 to 100 atoms): 501 to 3,498 s each on 16 vCPUs (AMD EPYC, Intel Xeon).", "r²SCAN response to a field in VASP, 4 runs (97 to 100 atoms): 3,289 to 3,786 s each on 16 vCPUs (AMD EPYC).", "r²SCAN+rVV10 force constants in VASP, 4 runs (97 to 100 atoms): 905 to 1,857 s each on 16 vCPUs (AMD EPYC, Intel Xeon).", "r²SCAN+rVV10 elastic constants in VASP, 6 runs (97 to 100 atoms): 1,576 to 3,938 s each on 16 vCPUs (AMD EPYC).", "HSE06 levels in VASP, 4 runs (97 to 100 atoms): 358 to 601 s each on 16 vCPUs (AMD EPYC, Intel Xeon).", "r²SCAN optical spectrum in VASP, 4 runs (97 to 100 atoms): 783 to 1,439 s each on 16 vCPUs (AMD EPYC, Intel Xeon)."]}